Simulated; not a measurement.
{"formula": "C6H6ClCuNO3", "space_group": "P-1", "property": "band gap and magnetic moments under pressure", "method": {"name": "r²SCAN+rVV10, from cells of slightly less and more volume with the shape and atoms relaxed, at 0 K", "program": "dft", "known_error": "In our tests of r²SCAN on nine mostly stiff crystals without moments, the gap's dE/d ln V was on average 1.0 eV from the measured one and its dE/dP 7 meV per GPa, though a soft crystal's error per GPa can be many times that, and those tests say nothing of a magnet's slopes."}, "notes": ["The remaining notes are on the crystal's structure and ground state.", "r²SCAN binds monovalent Cu in oxides too weakly against divalent Cu and the metal, by about 0.1 eV for each Cu atom in our test against measurement. So it makes Cu₂O unstable against CuO and Cu, though the real one is stable. r²SCAN binds monovalent Cu in halides too weakly against divalent Cu and the metal, by 0.3 to 0.5 eV for each Cu atom in our tests against measurement. So it makes the real CuCl, CuBr and CuI unstable, and halides with less Cu too stable.", "Without a U, the gap in r²SCAN+rVV10 of a compound with moments on an open d shell can be several times too narrow.", "r²SCAN+rVV10 can choose the wrong magnetic order, or give one to a crystal that really has none."], "caution": "The crystal's structure or ground state is in some doubt; see the notes after the results.", "values": {"gap_slope_with_pressure_meV_per_GPa": -195, "gap_slope_with_log_volume_eV": 3.13, "least_direct_gap_slope_with_log_volume_eV": 3.14, "log_moment_slope_with_log_volume": 0.16, "hydrostatic_bulk_modulus_GPa": 16.1}, "structure": {"cell": {"a": 7.304, "b": 9.684, "c": 11.587, "alpha": 110.93, "beta": 103.81, "gamma": 97.27}, "sites": [["N", "2i", 0.2682, 0.3885, 0.1144], ["N", "2i", 0.228, 0.6071, 0.8782], ["H", "2i", 0.2192, 0.1636, 0.7016], ["H", "2i", 0.1877, 0.174, 0.5663], ["H", "2i", 0.1847, 0.1787, 0.9614], ["H", "2i", 0.1618, 0.0339, 0.1012], ["H", "2i", 0.1524, 0.521, 0.5611], ["H", "2i", 0.1447, 0.4038, 0.7183], ["H", "2i", 0.3356, 0.9571, 0.8825], ["H", "2i", 0.3533, 0.5894, 0.277], ["H", "2i", 0.3414, 0.4623, 0.4295], ["H", "2i", 0.3088, 0.8197, 0.0276], ["H", "2i", 0.522, 0.0659, 0.6346], ["H", "2i", 0.5097, 0.1688, 0.5538], ["Cu", "2i", 0.1456, 0.8784, 0.3957], ["Cu", "2i", 0.2495, 0.4989, 0.9971], ["C", "2i", 0.2181, 0.236, 0.0655], ["C", "2i", 0.2049, 0.1569, 0.1428], ["C", "2i", 0.2725, 0.8285, 0.6232], ["C", "2i", 0.1886, 0.5922, 0.6634], ["C", "2i", 0.1839, 0.5256, 0.7505], ["C", "2i", 0.2464, 0.7494, 0.7103], ["C", "2i", 0.2471, 0.2379, 0.276], ["C", "2i", 0.2332, 0.1573, 0.3636], ["C", "2i", 0.2896, 0.8342, 0.8432], ["C", "2i", 0.3125, 0.467, 0.2426], ["C", "2i", 0.3047, 0.3955, 0.3263], ["C", "2i", 0.2761, 0.7594, 0.9237], ["O", "2i", 0.1265, 0.1245, 0.6144], ["O", "2i", 0.1539, 0.7686, 0.5081], ["O", "2i", 0.4076, 0.9435, 0.6709], ["O", "2i", 0.1404, 1.0198, 0.3091], ["O", "2i", 0.3131, 0.2314, 0.4838], ["O", "2i", 0.4, 0.8584, 0.3851], ["Cl", "2i", 0.0446, 0.6715, 0.1364], ["Cl", "2i", 0.4535, 0.3247, 0.8692]], "relaxed_in": "r²SCAN+rVV10", "starting_structure": "a measured one from the Crystallography Open Database"}, "ground_state": {"method": "r²SCAN+rVV10", "program": "dft", "energy_above_hull_meV_per_atom": 192, "band_gap_eV": 1.17, "magnetic_order": "antiferromagnetic"}, "notes_on_the_results": {"notes": ["With 2% less and more volume (steps of 0.02 in ln V), and the shape and atoms relaxed, in the same magnetic order, the pressure changes by +0.36 and −0.29 GPa, which is a bulk modulus of 16.1 GPa. Each 1% of volume changes a by 0.44%, b by 0.60% and c by −0.11%, and the angles too.", "The r²SCAN+rVV10 gap changes by −63 meV when squeezed and by +62 meV when stretched, so dE/d ln V is 3.13 eV and dE/dP is −194.8 meV per GPa.", "The gap stays direct, so the least direct gap has nearly the same slope.", "The integral of the spin density's size, which is 0.06 μB per atom, changes by −0.32% when squeezed and by +0.30% when stretched, so d ln m/d ln V is 0.16.", "The remaining notes are on the crystal's structure and ground state.", "The crystal's relaxation moved far from the starting structure.", "Its volume ends 8% smaller and its cell's b ends 8% shorter than in the measured structure from which it began."]}, "run_times": {"this_property": ["r²SCAN+rVV10 relaxation in a fixed cell, 11 runs (72 atoms, 60 k-points, spin-polarised): from 4.2 min (5 steps) to 14 min (8 steps) on 16 vCPUs (Intel Xeon), summing to 93 min.", "r²SCAN+rVV10 single point with band energies, 3 runs (72 atoms, 60 k-points, bands at 65 k-points, spin-polarised): 1.9 to 5.5 min each on 16 vCPUs, summing to 10 min.", "Together these used 28 vCPU-hours."]}}